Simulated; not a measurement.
{"formula": "V6ZnGa", "space_group": "Amm2", "property": "magnetic moments under pressure", "method": {"name": "r²SCAN, from cells of slightly less and more volume with the shape and atoms relaxed, at 0 K", "program": "dft", "known_error": "In our tests of r²SCAN on three strongly magnetic metals, the net moment's fall with pressure was within 12% of the measured one in two of them, but three times too small in YFe₂, and in 29 crystals whose d ln m/d ln V was 1 or more, another meta-GGA found no magnetic order in half, and typically differed by a factor of two in the rest."}, "caution": "The crystal's structure or ground state is in some doubt; see the notes after the results.", "structure": {"cell": {"a": 4.292, "b": 5.73, "c": 8.778}, "sites": [["V", "2a", 0, 0, 0], ["V", "2b", 0.5, 0, 0.2641], ["V", "4d", 0, 0.2475, 0.739], ["V", "4e", 0.5, 0.2458, 0.5281], ["Zn", "2a", 0, 0, 0.4796], ["Ga", "2b", 0.5, 0, 0.7877]], "relaxed_in": "r²SCAN", "starting_structure": "a calculated one from the Alexandria database"}, "values": {"log_moment_slope_with_log_volume": 8.31, "hydrostatic_bulk_modulus_GPa": 151}, "ground_state": {"method": "r²SCAN", "program": "dft", "energy_above_hull_meV_per_atom": 44, "magnetic_order": "antiferromagnetic"}, "notes_on_the_results": {"notes": ["With 2% less and more volume (steps of 0.02 in ln V), and the shape and atoms relaxed, in the same magnetic order, the pressure changes by +3.18 and −2.87 GPa, which is a bulk modulus of 151 GPa. Each 1% of volume changes a by 0.25%, b by 0.40% and c by 0.35%.", "The integral of the spin density's size, which is 0.46 μB per atom, changes by −16.82% when squeezed and by +16.40% when stretched, so d ln m/d ln V is 8.31.", "The remaining notes are on the crystal's structure and ground state.", "DFT often gives a metal weak moments that the real one lacks, so this one's may not be real."]}, "run_times": {"this_property": ["r²SCAN relaxation in a fixed cell, 8 runs (8 atoms, 768 k-points, spin-polarised): from 24 s (1 step) to 1.8 min (5 steps) on 16 vCPUs (AMD EPYC), summing to 9.9 min."]}}